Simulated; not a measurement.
{"formula": "YMgAu4", "space_group": "C2/m", "property": "surface energy and work function", "of": {"face": "(0 0 1)", "termination": "half a plane of Mg, with Au at 1.04 Å beneath it as cut"}, "method": {"name": "r²SCAN on a slab", "program": "dft", "known_error": "In our r²SCAN tests, work functions were 0.2 eV too low on average and up to 0.7 (37 faces of 16 crystals), and five elements' mean surface energies within 21% of measurement; compounds' are untested."}, "notes": ["The surface stress is rough: in our test on one face of a metal, it went from 0.8 to 1.9 N/m with the mesh and the thickness.", "The cut leaves half of one plane on each side, and a face that ends in a whole plane can have very different values.", "The cut breaks 28.5 Mg–Au (2.87 to 2.99 Å) and 22.8 Au–Au (2.92 to 3.32 Å) bonds per nm², for the two new faces together.", "The slab is bare and stoichiometric. A learned potential (PET-OMat) chose its cut and starting positions, from which r²SCAN relaxed it. A reconstruction may have been missed, and no other thickness was tried.", "The values leave out spin–orbit coupling."], "structure": {"cell": {"a": 9.475, "b": 3.7, "c": 7.093, "beta": 110.63}, "sites": [["Y", "2a", 0, 0, 0], ["Mg", "2c", 0, 0, 0.5], ["Au", "4i", 0.3377, 0, 0.1887], ["Au", "4i", 0.3372, 0, 0.6566]], "relaxed_in": "r²SCAN", "starting_structure": "a calculated one from the Alexandria database", "slab": {"atoms": 24, "thickness_A": 13.3, "surface_cell": {"a": 5.09, "b": 7.3, "gamma": 109.2}}}, "values": {"surface_energy_J_per_m2": 1.06, "work_function_eV": 3.53, "tensile_surface_stress_averaged_over_directions_N_per_m": 0.7, "outer_atoms_move_out_from_slab_middle_A": {"Mg": -0.36}}, "ground_state": {"method": "r²SCAN", "program": "dft", "energy_above_hull_meV_per_atom": 29, "magnetic_order": "none"}, "notes_on_the_results": {"notes": ["Another cut of this face gives 1.06 J/m², as the mean of its two sides."]}, "run_times": {"this_property": ["The learned potential PET-OMat, first guess at the structure, which DFT may not use (6 atoms): 9 s on 4 vCPUs (AMD EPYC).", "The learned potential PET-OMat, screening and relaxations of candidate slabs, 3 runs (at most 112 atoms): from 35 s (1 face) to 4.1 min (15 faces) on 16 vCPUs (AMD EPYC), summing to 5.3 min.", "r²SCAN relaxation in a fixed cell, 4 runs (cell with vacuum): from 22 s (12 atoms, 100 k-points, 4 steps) to 68 s (30 atoms, 40 k-points, 4 steps) on 16 vCPUs, summing to 2.7 min.", "r²SCAN single point, 8 runs: from 26 s (6 atoms, 1,800 k-points) to 1.9 min (18 atoms, 120 k-points, cell with vacuum) on 16 vCPUs (Intel Xeon), summing to 9.3 min.", "Together these used 4.6 vCPU-hours.", "These runs were for 4 cuts of its faces together."]}}